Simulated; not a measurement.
{"series": "O K edges: added H atoms in amorphous In–Ga–Zn oxide (In:Ga:Zn = 2:2:1)", "what_changes": "the site", "about": "These values are gathered from the members' own records, and the series may have further members that aren't given here. A pair of members is compared in the methods that have both. The methods disagree on it if two put it in opposite orders, each by more than any stated margin, and it's otherwise too close to tell if one is within that margin. Signs are counted likewise. A percentage is null where the mean size is within the margin. Agreement between methods doesn't show that they're right.", "quantities": [{"quantity": "the edge of a hydroxyl's O at charge +1, in eV", "methods_and_checks": ["Plane-wave PAW DFT in VASP 6.6.1, with the potentials In_d, Ga_d_GW, Zn, O and H, at 450 eV, in a periodic amorphous cell of about 72 metal atoms, made self-consistent at the one k-point (¼, ¼, ¼). Each run begins with a rough one in PBEsol, which in a charged cell gives a BRMIX warning, as it starts from neutral atoms. Every run is a single point at a structure that r²SCAN relaxed in our DFT code, in a cell that a learned potential had quenched. A defect's structure is a minimum from a search about one site. It needn't be the lowest there, nor its charge the stable one. The cell has one defect for about 100 O, and a uniform background cancels any charge. Its O are matched to the perfect film's by the least movement, which also names any vacant site, and a distance from the defect is from the nearest of that site and its H. The O K edge is the absorption of X-rays by one O's 1s electron, in the dipole approximation, as the mean of three polarisations. The cell is made self-consistent, without spin, with a whole 1s electron or half of one taken from that O and from the cell, in the meta-GGA r²SCAN or LAK. With that density held, the empty levels are found at four special k-points. A line's energy is its level, plus the cost in total energy of the whole hole in the same functional, plus one constant for each method, which puts crystalline ZnO's highest peak at 537.6 eV, the median of seven published spectra, which span 1.1 eV. Lines are Gaussians, 1 eV wide at half height, and there are no vibrations or excitations of a second electron. Everything is for 528 to 548 eV. The edge is where the cross-section first reaches 0.25 Mb, the mean energy is weighted by it, and a peak is a maximum that stands out by 3% of the highest. An initial-state shift is the depth of r²SCAN's 1s level with no hole, less the mean in the perfect cell. For that, the levels of the half of the atoms that lie furthest from the defect are aligned with the perfect cell's. The O is the hydroxyl's, or at a vacancy the one within 4 Å whose level the vacancy changes most, up or down. It's compared with the O at the same site of the perfect film. A film's spectrum would be the mean over all its O. The initial-state shifts aren't corrected for the charged defect's periodic images or background. In, Ga and Zn count as bonded to O within 2.65, 2.35 and 2.5 Å, and to H within 2.45, 2.2 and 2.25, and H to O within 1.3. At three sites in r²SCAN with a whole hole, a 3×3×3 mesh in place of the four k-points changed the cross-section by 1% on average, and moved the edge and peaks by at most 0.1 eV, though a faint peak can come or go. No larger cell was tried, and no second code has repeated a spectrum. Six measured peaks of crystalline β-Ga₂O₃, In₂O₃ and Mg(OH)₂ were compared with our nearest ones. On the scale that we had fixed beforehand, from the highest peaks of ZnO and MgO, r²SCAN's with a whole hole were 1.0 eV off on average, or 30% of the peaks' spacing, which misses our bar of 15%. That matched different peaks of MgO, so after seeing the spectra we set the scale here on ZnO alone. On it the miss is 0.5 eV (15%) with a whole hole in either functional, which is no fresh test. Half a hole does as well on the oxides, but gives no separate first peak in the hydroxide. The heights weren't checked, and we found no measured spectrum of a film like these or of a defect."], "members": [{"r²SCAN, whole hole": 533.68, "r²SCAN, half a hole": 533.88, "LAK, whole hole": 533.72}, {"member": "cell 1, site 137, O 89 (GaZn)", "note": "Its form leaves a lasting rearrangement of the film.", "r²SCAN, whole hole": 533.87, "r²SCAN, half a hole": 533.97, "LAK, whole hole": 533.94}, {"member": "cell 1, site 86, O 122 (InGa)", "note": "Its form leaves a lasting rearrangement of the film. Its form lies over another that a wider search found at its site.", "r²SCAN, whole hole": 533.54, "r²SCAN, half a hole": 533.64, "LAK, whole hole": 533.6}, {"member": "cell 1, site 90, O 165 (In3)", "note": "Its form lies over another that a wider search found at its site.", "r²SCAN, whole hole": 533.09, "r²SCAN, half a hole": 532.92, "LAK, whole hole": 533.16}, {"member": "cell 1, site 90, from a later search, O 167 (In3)", "note": "Its form leaves a lasting rearrangement of the film.", "r²SCAN, whole hole": 532.65, "r²SCAN, half a hole": 532.54, "LAK, whole hole": 532.73}, {"member": "cell 2, site 108, O 141 (GaZn)", "r²SCAN, half a hole": 534.28, "LAK, whole hole": 534.1}, {"member": "cell 2, site 127, O 127 (GaZn)", "note": "Its form leaves a lasting rearrangement of the film.", "r²SCAN, whole hole": 533.34, "r²SCAN, half a hole": 533.8, "LAK, whole hole": 533.3}, {"member": "cell 2, site 139, O 99 (In2Zn)", "r²SCAN, whole hole": 532.72, "r²SCAN, half a hole": 532.64, "LAK, whole hole": 532.74}, {"member": "cell 2, site 91, O 87 (In2Ga)", "note": "Its form leaves a lasting rearrangement of the film.", "r²SCAN, whole hole": 533.56, "r²SCAN, half a hole": 533.5, "LAK, whole hole": 533.61}, {"member": "cell 3, site 164, O 164 (InZn)", "r²SCAN, whole hole": 533.15, "r²SCAN, half a hole": 533.34, "LAK, whole hole": 533.13}, {"member": "cell 3, site 80, O 121 (InGa)", "r²SCAN, whole hole": 533.41, "r²SCAN, half a hole": 533.31, "LAK, whole hole": 533.52}, {"member": "cell 4, site 114, O 99 (InGa)", "note": "Its form leaves a lasting rearrangement of the film.", "r²SCAN, whole hole": 533.64, "r²SCAN, half a hole": 533.88, "LAK, whole hole": 533.71}, {"member": "cell 4, site 126, O 141 (InGaZn)", "r²SCAN, whole hole": 533.61, "r²SCAN, half a hole": 533.64, "LAK, whole hole": 533.63}, {"member": "cell 4, site 142, O 146 (InGaZn)", "r²SCAN, whole hole": 533.72, "r²SCAN, half a hole": 534.12, "LAK, whole hole": 533.54}, {"member": "cell 4, site 80, O 92 (In2Ga)", "r²SCAN, whole hole": 534.04, "r²SCAN, half a hole": 534.12, "LAK, whole hole": 534.12}, {"member": "cell 5, site 118, O 76 (In2Ga)", "r²SCAN, whole hole": 533.91, "r²SCAN, half a hole": 533.88, "LAK, whole hole": 533.96}, {"member": "cell 5, site 70, O 70 (InZn2)", "r²SCAN, whole hole": 533.39, "r²SCAN, half a hole": 533.25, "LAK, whole hole": 533.48}, {"member": "cell 5, site 84, O 150 (Ga2Zn)", "r²SCAN, whole hole": 534.23, "r²SCAN, half a hole": 534.33, "LAK, whole hole": 534.31}, {"member": "cell 5, site 90, O 154 (InZn)", "note": "Its form leaves a lasting rearrangement of the film.", "r²SCAN, whole hole": 533.25, "r²SCAN, half a hole": 533.29, "LAK, whole hole": 533.36}, {"member": "cell 6, site 159, O 126 (In2)", "note": "Its form leaves a lasting rearrangement of the film. Its form lies over another that a wider search found at its site.", "r²SCAN, whole hole": 532.53, "r²SCAN, half a hole": 532.42, "LAK, whole hole": 532.58}, {"r²SCAN, whole hole": 533.4, "r²SCAN, half a hole": 533.34, "LAK, whole hole": 533.45}, {"member": "cell 6, site 84, O 72 (InGa)", "r²SCAN, whole hole": 533.56, "r²SCAN, half a hole": 533.76, "LAK, whole hole": 533.59}, {"member": "cell 7, site 156, O 81 (InGaZn)", "r²SCAN, whole hole": 534.11, "r²SCAN, half a hole": 534.36, "LAK, whole hole": 534.13}, {"member": "cell 7, site 162, O 142 (InGaZn)", "r²SCAN, whole hole": 534.47, "r²SCAN, half a hole": 534.51, "LAK, whole hole": 534.56}, {"member": "cell 7, site 88, O 151 (InZn)", "r²SCAN, whole hole": 533.04, "r²SCAN, half a hole": 532.88, "LAK, whole hole": 533.16}, {"member": "cell 8, site 118, O 93 (In2Zn)", "note": "Its form leaves a lasting rearrangement of the film.", "r²SCAN, whole hole": 533.48, "r²SCAN, half a hole": 533.64, "LAK, whole hole": 533.54}, {"member": "cell 8, site 157, O 127 (Ga2)", "r²SCAN, whole hole": 534.18, "r²SCAN, half a hole": 534.45, "LAK, whole hole": 534.25}, {"member": "cell 8, site 164, O 101 (In3)", "note": "Its form leaves a lasting rearrangement of the film.", "r²SCAN, whole hole": 533.06, "r²SCAN, half a hole": 533.03, "LAK, whole hole": 533.14}, {"member": "cell 8, site 84, O 89 (InZn2)", "r²SCAN, whole hole": 533.34}]}, {"quantity": "the mean energy of a hydroxyl's O at charge +1, in eV", "methods_and_checks": ["Plane-wave PAW DFT in VASP 6.6.1, with the potentials In_d, Ga_d_GW, Zn, O and H, at 450 eV, in a periodic amorphous cell of about 72 metal atoms, made self-consistent at the one k-point (¼, ¼, ¼). Each run begins with a rough one in PBEsol, which in a charged cell gives a BRMIX warning, as it starts from neutral atoms. Every run is a single point at a structure that r²SCAN relaxed in our DFT code, in a cell that a learned potential had quenched. A defect's structure is a minimum from a search about one site. It needn't be the lowest there, nor its charge the stable one. The cell has one defect for about 100 O, and a uniform background cancels any charge. Its O are matched to the perfect film's by the least movement, which also names any vacant site, and a distance from the defect is from the nearest of that site and its H. The O K edge is the absorption of X-rays by one O's 1s electron, in the dipole approximation, as the mean of three polarisations. The cell is made self-consistent, without spin, with a whole 1s electron or half of one taken from that O and from the cell, in the meta-GGA r²SCAN or LAK. With that density held, the empty levels are found at four special k-points. A line's energy is its level, plus the cost in total energy of the whole hole in the same functional, plus one constant for each method, which puts crystalline ZnO's highest peak at 537.6 eV, the median of seven published spectra, which span 1.1 eV. Lines are Gaussians, 1 eV wide at half height, and there are no vibrations or excitations of a second electron. Everything is for 528 to 548 eV. The edge is where the cross-section first reaches 0.25 Mb, the mean energy is weighted by it, and a peak is a maximum that stands out by 3% of the highest. An initial-state shift is the depth of r²SCAN's 1s level with no hole, less the mean in the perfect cell. For that, the levels of the half of the atoms that lie furthest from the defect are aligned with the perfect cell's. The O is the hydroxyl's, or at a vacancy the one within 4 Å whose level the vacancy changes most, up or down. It's compared with the O at the same site of the perfect film. A film's spectrum would be the mean over all its O. The initial-state shifts aren't corrected for the charged defect's periodic images or background. In, Ga and Zn count as bonded to O within 2.65, 2.35 and 2.5 Å, and to H within 2.45, 2.2 and 2.25, and H to O within 1.3. At three sites in r²SCAN with a whole hole, a 3×3×3 mesh in place of the four k-points changed the cross-section by 1% on average, and moved the edge and peaks by at most 0.1 eV, though a faint peak can come or go. No larger cell was tried, and no second code has repeated a spectrum. Six measured peaks of crystalline β-Ga₂O₃, In₂O₃ and Mg(OH)₂ were compared with our nearest ones. On the scale that we had fixed beforehand, from the highest peaks of ZnO and MgO, r²SCAN's with a whole hole were 1.0 eV off on average, or 30% of the peaks' spacing, which misses our bar of 15%. That matched different peaks of MgO, so after seeing the spectra we set the scale here on ZnO alone. On it the miss is 0.5 eV (15%) with a whole hole in either functional, which is no fresh test. Half a hole does as well on the oxides, but gives no separate first peak in the hydroxide. The heights weren't checked, and we found no measured spectrum of a film like these or of a defect."], "members": [{"r²SCAN, whole hole": 539.16, "r²SCAN, half a hole": 539.84, "LAK, whole hole": 539.14}, {"member": "cell 1, site 137, O 89 (GaZn)", "note": "Its form leaves a lasting rearrangement of the film.", "r²SCAN, whole hole": 539.81, "r²SCAN, half a hole": 540.48, "LAK, whole hole": 539.8}, {"member": "cell 1, site 86, O 122 (InGa)", "note": "Its form leaves a lasting rearrangement of the film. Its form lies over another that a wider search found at its site.", "r²SCAN, whole hole": 539.52, "r²SCAN, half a hole": 540.27, "LAK, whole hole": 539.53}, {"member": "cell 1, site 90, O 165 (In3)", "note": "Its form lies over another that a wider search found at its site.", "r²SCAN, whole hole": 539.08, "r²SCAN, half a hole": 539.63, "LAK, whole hole": 539.04}, {"member": "cell 1, site 90, from a later search, O 167 (In3)", "note": "Its form leaves a lasting rearrangement of the film.", "r²SCAN, whole hole": 539.38, "r²SCAN, half a hole": 539.86}, {"member": "cell 2, site 108, O 141 (GaZn)", "r²SCAN, whole hole": 539.26, "r²SCAN, half a hole": 539.99, "LAK, whole hole": 539.24}, {"member": "cell 2, site 127, O 127 (GaZn)", "note": "Its form leaves a lasting rearrangement of the film.", "r²SCAN, whole hole": 539.26, "r²SCAN, half a hole": 540.02, "LAK, whole hole": 539.21}, {"member": "cell 2, site 139, O 99 (In2Zn)", "r²SCAN, whole hole": 539.44, "LAK, whole hole": 539.43}, {"member": "cell 2, site 91, O 87 (In2Ga)", "note": "Its form leaves a lasting rearrangement of the film.", "r²SCAN, whole hole": 539.33, "r²SCAN, half a hole": 539.91, "LAK, whole hole": 539.31}, {"member": "cell 3, site 164, O 164 (InZn)", "r²SCAN, whole hole": 538.98, "r²SCAN, half a hole": 539.66, "LAK, whole hole": 538.94}, {"member": "cell 3, site 80, O 121 (InGa)", "r²SCAN, whole hole": 539.63, "r²SCAN, half a hole": 540.34, "LAK, whole hole": 539.65}, {"member": "cell 4, site 114, O 99 (InGa)", "note": "Its form leaves a lasting rearrangement of the film.", "r²SCAN, whole hole": 540.16, "r²SCAN, half a hole": 540.89, "LAK, whole hole": 540.22}, {"member": "cell 4, site 126, O 141 (InGaZn)", "r²SCAN, whole hole": 539.03, "r²SCAN, half a hole": 539.76, "LAK, whole hole": 538.99}, {"member": "cell 4, site 142, O 146 (InGaZn)", "r²SCAN, whole hole": 539.5, "r²SCAN, half a hole": 540.3, "LAK, whole hole": 539.46}, {"member": "cell 4, site 80, O 92 (In2Ga)", "r²SCAN, whole hole": 539.44, "r²SCAN, half a hole": 540.17, "LAK, whole hole": 539.45}, {"member": "cell 5, site 118, O 76 (In2Ga)", "r²SCAN, whole hole": 539.2, "r²SCAN, half a hole": 539.88, "LAK, whole hole": 539.18}, {"member": "cell 5, site 70, O 70 (InZn2)", "r²SCAN, whole hole": 539.38, "r²SCAN, half a hole": 540.09, "LAK, whole hole": 539.37}, {"member": "cell 5, site 84, O 150 (Ga2Zn)", "r²SCAN, whole hole": 539.88, "r²SCAN, half a hole": 540.69}, {"member": "cell 5, site 90, O 154 (InZn)", "note": "Its form leaves a lasting rearrangement of the film.", "r²SCAN, whole hole": 539.38, "r²SCAN, half a hole": 540.05, "LAK, whole hole": 539.4}, {"member": "cell 6, site 159, O 126 (In2)", "note": "Its form leaves a lasting rearrangement of the film. Its form lies over another that a wider search found at its site.", "r²SCAN, whole hole": 539.37, "r²SCAN, half a hole": 539.94, "LAK, whole hole": 539.35}, {"r²SCAN, whole hole": 539.31, "r²SCAN, half a hole": 540.02, "LAK, whole hole": 539.3}, {"member": "cell 6, site 84, O 72 (InGa)", "r²SCAN, whole hole": 539.57, "r²SCAN, half a hole": 540.39, "LAK, whole hole": 539.6}, {"member": "cell 7, site 156, O 81 (InGaZn)", "r²SCAN, whole hole": 539.35, "r²SCAN, half a hole": 539.99, "LAK, whole hole": 539.32}, {"member": "cell 7, site 162, O 142 (InGaZn)", "r²SCAN, whole hole": 539.52, "r²SCAN, half a hole": 540.28, "LAK, whole hole": 539.53}, {"member": "cell 7, site 88, O 151 (InZn)", "r²SCAN, whole hole": 539.13, "LAK, whole hole": 539.1}, {"member": "cell 8, site 118, O 93 (In2Zn)", "note": "Its form leaves a lasting rearrangement of the film.", "r²SCAN, whole hole": 539.5, "r²SCAN, half a hole": 540.13, "LAK, whole hole": 539.49}, {"member": "cell 8, site 157, O 127 (Ga2)", "r²SCAN, whole hole": 539.72, "r²SCAN, half a hole": 540.59, "LAK, whole hole": 539.74}, {"member": "cell 8, site 164, O 101 (In3)", "note": "Its form leaves a lasting rearrangement of the film.", "r²SCAN, whole hole": 539.4, "r²SCAN, half a hole": 539.92, "LAK, whole hole": 539.4}, {"member": "cell 8, site 84, O 89 (InZn2)", "r²SCAN, whole hole": 539.37, "r²SCAN, half a hole": 540.06, "LAK, whole hole": 539.35}]}, {"quantity": "the change from the perfect film in the edge of a hydroxyl's O at charge +1, in eV", "methods_and_checks": ["Plane-wave PAW DFT in VASP 6.6.1, with the potentials In_d, Ga_d_GW, Zn, O and H, at 450 eV, in a periodic amorphous cell of about 72 metal atoms, made self-consistent at the one k-point (¼, ¼, ¼). Each run begins with a rough one in PBEsol, which in a charged cell gives a BRMIX warning, as it starts from neutral atoms. Every run is a single point at a structure that r²SCAN relaxed in our DFT code, in a cell that a learned potential had quenched. A defect's structure is a minimum from a search about one site. It needn't be the lowest there, nor its charge the stable one. The cell has one defect for about 100 O, and a uniform background cancels any charge. Its O are matched to the perfect film's by the least movement, which also names any vacant site, and a distance from the defect is from the nearest of that site and its H. The O K edge is the absorption of X-rays by one O's 1s electron, in the dipole approximation, as the mean of three polarisations. The cell is made self-consistent, without spin, with a whole 1s electron or half of one taken from that O and from the cell, in the meta-GGA r²SCAN or LAK. With that density held, the empty levels are found at four special k-points. A line's energy is its level, plus the cost in total energy of the whole hole in the same functional, plus one constant for each method, which puts crystalline ZnO's highest peak at 537.6 eV, the median of seven published spectra, which span 1.1 eV. Lines are Gaussians, 1 eV wide at half height, and there are no vibrations or excitations of a second electron. Everything is for 528 to 548 eV. The edge is where the cross-section first reaches 0.25 Mb, the mean energy is weighted by it, and a peak is a maximum that stands out by 3% of the highest. An initial-state shift is the depth of r²SCAN's 1s level with no hole, less the mean in the perfect cell. For that, the levels of the half of the atoms that lie furthest from the defect are aligned with the perfect cell's. The O is the hydroxyl's, or at a vacancy the one within 4 Å whose level the vacancy changes most, up or down. It's compared with the O at the same site of the perfect film. A film's spectrum would be the mean over all its O. The initial-state shifts aren't corrected for the charged defect's periodic images or background. In, Ga and Zn count as bonded to O within 2.65, 2.35 and 2.5 Å, and to H within 2.45, 2.2 and 2.25, and H to O within 1.3. At three sites in r²SCAN with a whole hole, a 3×3×3 mesh in place of the four k-points changed the cross-section by 1% on average, and moved the edge and peaks by at most 0.1 eV, though a faint peak can come or go. No larger cell was tried, and no second code has repeated a spectrum. Six measured peaks of crystalline β-Ga₂O₃, In₂O₃ and Mg(OH)₂ were compared with our nearest ones. On the scale that we had fixed beforehand, from the highest peaks of ZnO and MgO, r²SCAN's with a whole hole were 1.0 eV off on average, or 30% of the peaks' spacing, which misses our bar of 15%. That matched different peaks of MgO, so after seeing the spectra we set the scale here on ZnO alone. On it the miss is 0.5 eV (15%) with a whole hole in either functional, which is no fresh test. Half a hole does as well on the oxides, but gives no separate first peak in the hydroxide. The heights weren't checked, and we found no measured spectrum of a film like these or of a defect."], "members": [{"r²SCAN, whole hole": 2.05, "r²SCAN, half a hole": 2.34, "LAK, whole hole": 2.14}, {"member": "cell 1, site 137, O 89 (GaZn)", "note": "Its form leaves a lasting rearrangement of the film.", "r²SCAN, whole hole": 2.59, "r²SCAN, half a hole": 2.91, "LAK, whole hole": 2.72}, {"member": "cell 1, site 86, O 122 (InGa)", "note": "Its form leaves a lasting rearrangement of the film. Its form lies over another that a wider search found at its site.", "r²SCAN, whole hole": 1.25, "r²SCAN, half a hole": 1.34, "LAK, whole hole": 1.34}, {"member": "cell 1, site 90, O 165 (In3)", "note": "Its form lies over another that a wider search found at its site.", "r²SCAN, whole hole": 2.03, "r²SCAN, half a hole": 2.1, "LAK, whole hole": 2.14}, {"member": "cell 1, site 90, from a later search, O 167 (In3)", "note": "Its form leaves a lasting rearrangement of the film.", "r²SCAN, whole hole": 1.23, "r²SCAN, half a hole": 1.27, "LAK, whole hole": 1.4}, {"member": "cell 2, site 108, O 141 (GaZn)", "r²SCAN, whole hole": 1.93, "r²SCAN, half a hole": 1.93, "LAK, whole hole": 2.04}, {"member": "cell 2, site 127, O 127 (GaZn)", "note": "Its form leaves a lasting rearrangement of the film.", "r²SCAN, whole hole": 1.08, "r²SCAN, half a hole": 1.47, "LAK, whole hole": 1.08}, {"member": "cell 2, site 139, O 99 (In2Zn)", "r²SCAN, whole hole": 1.59}, {"member": "cell 2, site 91, O 87 (In2Ga)", "note": "Its form leaves a lasting rearrangement of the film.", "r²SCAN, whole hole": 1.94, "r²SCAN, half a hole": 1.96, "LAK, whole hole": 2.02}, {"member": "cell 3, site 164, O 164 (InZn)", "r²SCAN, whole hole": 1.85, "r²SCAN, half a hole": 2.05, "LAK, whole hole": 1.94}, {"member": "cell 3, site 80, O 121 (InGa)", "r²SCAN, whole hole": 1.4, "r²SCAN, half a hole": 1.42}, {"member": "cell 4, site 114, O 99 (InGa)", "note": "Its form leaves a lasting rearrangement of the film.", "r²SCAN, half a hole": 1.13, "LAK, whole hole": 1.11}, {"member": "cell 4, site 126, O 141 (InGaZn)", "r²SCAN, whole hole": 2.07, "r²SCAN, half a hole": 2.28, "LAK, whole hole": 2.14}, {"member": "cell 4, site 142, O 146 (InGaZn)", "r²SCAN, whole hole": 2.09, "r²SCAN, half a hole": 2.41, "LAK, whole hole": 1.99}, {"member": "cell 4, site 80, O 92 (In2Ga)", "r²SCAN, whole hole": 2.25, "r²SCAN, half a hole": 2.29, "LAK, whole hole": 2.35}, {"member": "cell 5, site 118, O 76 (In2Ga)", "r²SCAN, half a hole": 1.87}, {"member": "cell 5, site 70, O 70 (InZn2)", "r²SCAN, whole hole": 2.5, "r²SCAN, half a hole": 2.47, "LAK, whole hole": 2.64}, {"member": "cell 5, site 84, O 150 (Ga2Zn)", "r²SCAN, whole hole": 1.94, "r²SCAN, half a hole": 2.07, "LAK, whole hole": 2.05}, {"member": "cell 5, site 90, O 154 (InZn)", "note": "Its form leaves a lasting rearrangement of the film.", "r²SCAN, whole hole": 1.21, "r²SCAN, half a hole": 1.39, "LAK, whole hole": 1.34}, {"member": "cell 6, site 159, O 126 (In2)", "note": "Its form leaves a lasting rearrangement of the film. Its form lies over another that a wider search found at its site.", "r²SCAN, whole hole": 1.47, "r²SCAN, half a hole": 1.47, "LAK, whole hole": 1.63}, {"r²SCAN, whole hole": 2.3, "r²SCAN, half a hole": 2.3, "LAK, whole hole": 2.44}, {"member": "cell 6, site 84, O 72 (InGa)", "r²SCAN, whole hole": 1.1, "r²SCAN, half a hole": 1.17, "LAK, whole hole": 1.18}, {"member": "cell 7, site 156, O 81 (InGaZn)", "r²SCAN, half a hole": 1.63, "LAK, whole hole": 1.42}, {"member": "cell 7, site 162, O 142 (InGaZn)", "r²SCAN, whole hole": 2.5, "r²SCAN, half a hole": 2.58, "LAK, whole hole": 2.61}, {"member": "cell 7, site 88, O 151 (InZn)", "r²SCAN, whole hole": 2.06, "r²SCAN, half a hole": 2.07, "LAK, whole hole": 2.22}, {"member": "cell 8, site 118, O 93 (In2Zn)", "note": "Its form leaves a lasting rearrangement of the film.", "r²SCAN, whole hole": 2.28, "r²SCAN, half a hole": 2.57, "LAK, whole hole": 2.36}, {"member": "cell 8, site 157, O 127 (Ga2)", "r²SCAN, whole hole": 2.11, "r²SCAN, half a hole": 2.34, "LAK, whole hole": 2.24}, {"member": "cell 8, site 164, O 101 (In3)", "note": "Its form leaves a lasting rearrangement of the film.", "r²SCAN, whole hole": 2.12, "r²SCAN, half a hole": 2.12, "LAK, whole hole": 2.19}, {"member": "cell 8, site 84, O 89 (InZn2)", "r²SCAN, whole hole": 2.19, "r²SCAN, half a hole": 2.33, "LAK, whole hole": 2.25}]}, {"quantity": "the change from the perfect film in the mean energy of a hydroxyl's O at charge +1, in eV", "methods_and_checks": ["Plane-wave PAW DFT in VASP 6.6.1, with the potentials In_d, Ga_d_GW, Zn, O and H, at 450 eV, in a periodic amorphous cell of about 72 metal atoms, made self-consistent at the one k-point (¼, ¼, ¼). Each run begins with a rough one in PBEsol, which in a charged cell gives a BRMIX warning, as it starts from neutral atoms. Every run is a single point at a structure that r²SCAN relaxed in our DFT code, in a cell that a learned potential had quenched. A defect's structure is a minimum from a search about one site. It needn't be the lowest there, nor its charge the stable one. The cell has one defect for about 100 O, and a uniform background cancels any charge. Its O are matched to the perfect film's by the least movement, which also names any vacant site, and a distance from the defect is from the nearest of that site and its H. The O K edge is the absorption of X-rays by one O's 1s electron, in the dipole approximation, as the mean of three polarisations. The cell is made self-consistent, without spin, with a whole 1s electron or half of one taken from that O and from the cell, in the meta-GGA r²SCAN or LAK. With that density held, the empty levels are found at four special k-points. A line's energy is its level, plus the cost in total energy of the whole hole in the same functional, plus one constant for each method, which puts crystalline ZnO's highest peak at 537.6 eV, the median of seven published spectra, which span 1.1 eV. Lines are Gaussians, 1 eV wide at half height, and there are no vibrations or excitations of a second electron. Everything is for 528 to 548 eV. The edge is where the cross-section first reaches 0.25 Mb, the mean energy is weighted by it, and a peak is a maximum that stands out by 3% of the highest. An initial-state shift is the depth of r²SCAN's 1s level with no hole, less the mean in the perfect cell. For that, the levels of the half of the atoms that lie furthest from the defect are aligned with the perfect cell's. The O is the hydroxyl's, or at a vacancy the one within 4 Å whose level the vacancy changes most, up or down. It's compared with the O at the same site of the perfect film. A film's spectrum would be the mean over all its O. The initial-state shifts aren't corrected for the charged defect's periodic images or background. In, Ga and Zn count as bonded to O within 2.65, 2.35 and 2.5 Å, and to H within 2.45, 2.2 and 2.25, and H to O within 1.3. At three sites in r²SCAN with a whole hole, a 3×3×3 mesh in place of the four k-points changed the cross-section by 1% on average, and moved the edge and peaks by at most 0.1 eV, though a faint peak can come or go. No larger cell was tried, and no second code has repeated a spectrum. Six measured peaks of crystalline β-Ga₂O₃, In₂O₃ and Mg(OH)₂ were compared with our nearest ones. On the scale that we had fixed beforehand, from the highest peaks of ZnO and MgO, r²SCAN's with a whole hole were 1.0 eV off on average, or 30% of the peaks' spacing, which misses our bar of 15%. That matched different peaks of MgO, so after seeing the spectra we set the scale here on ZnO alone. On it the miss is 0.5 eV (15%) with a whole hole in either functional, which is no fresh test. Half a hole does as well on the oxides, but gives no separate first peak in the hydroxide. The heights weren't checked, and we found no measured spectrum of a film like these or of a defect."], "members": [{"r²SCAN, half a hole": 1.41}, {"member": "cell 1, site 137, O 89 (GaZn)", "note": "Its form leaves a lasting rearrangement of the film.", "r²SCAN, whole hole": 0.75, "r²SCAN, half a hole": 1.27, "LAK, whole hole": 0.74}, {"member": "cell 1, site 86, O 122 (InGa)", "note": "Its form leaves a lasting rearrangement of the film. Its form lies over another that a wider search found at its site.", "r²SCAN, whole hole": 1.27, "r²SCAN, half a hole": 1.61, "LAK, whole hole": 1.31}, {"member": "cell 1, site 90, O 165 (In3)", "note": "Its form lies over another that a wider search found at its site.", "r²SCAN, whole hole": 0.82, "r²SCAN, half a hole": 1.3, "LAK, whole hole": 0.81}, {"member": "cell 1, site 90, from a later search, O 167 (In3)", "note": "Its form leaves a lasting rearrangement of the film.", "r²SCAN, whole hole": 1.06, "LAK, whole hole": 1.05}, {"member": "cell 2, site 108, O 141 (GaZn)", "r²SCAN, whole hole": 0.86, "r²SCAN, half a hole": 1.22, "LAK, whole hole": 0.9}, {"member": "cell 2, site 127, O 127 (GaZn)", "note": "Its form leaves a lasting rearrangement of the film.", "r²SCAN, whole hole": 0.69, "r²SCAN, half a hole": 1.04, "LAK, whole hole": 0.66}, {"member": "cell 2, site 139, O 99 (In2Zn)", "r²SCAN, whole hole": 0.88, "r²SCAN, half a hole": 1.22, "LAK, whole hole": 0.91}, {"member": "cell 2, site 91, O 87 (In2Ga)", "note": "Its form leaves a lasting rearrangement of the film.", "r²SCAN, whole hole": 0.79, "r²SCAN, half a hole": 1.2, "LAK, whole hole": 0.79}, {"member": "cell 3, site 164, O 164 (InZn)", "r²SCAN, whole hole": 0.62, "LAK, whole hole": 0.65}, {"member": "cell 3, site 80, O 121 (InGa)", "r²SCAN, whole hole": 1.0, "r²SCAN, half a hole": 1.42}, {"member": "cell 4, site 114, O 99 (InGa)", "note": "Its form leaves a lasting rearrangement of the film.", "r²SCAN, whole hole": 1.1, "r²SCAN, half a hole": 1.43, "LAK, whole hole": 1.16}, {"member": "cell 4, site 126, O 141 (InGaZn)", "r²SCAN, whole hole": 0.68, "r²SCAN, half a hole": 1.16, "LAK, whole hole": 0.71}, {"member": "cell 4, site 142, O 146 (InGaZn)", "r²SCAN, whole hole": 0.81, "r²SCAN, half a hole": 1.24, "LAK, whole hole": 0.82}, {"member": "cell 4, site 80, O 92 (In2Ga)", "r²SCAN, whole hole": 0.9, "r²SCAN, half a hole": 1.32, "LAK, whole hole": 0.92}, {"member": "cell 5, site 118, O 76 (In2Ga)", "r²SCAN, whole hole": 0.78, "r²SCAN, half a hole": 1.11, "LAK, whole hole": 0.76}, {"member": "cell 5, site 70, O 70 (InZn2)", "r²SCAN, whole hole": 0.95}, {"member": "cell 5, site 84, O 150 (Ga2Zn)", "r²SCAN, whole hole": 0.84, "r²SCAN, half a hole": 1.27, "LAK, whole hole": 0.89}, {"member": "cell 5, site 90, O 154 (InZn)", "note": "Its form leaves a lasting rearrangement of the film.", "r²SCAN, whole hole": 1.04, "r²SCAN, half a hole": 1.49, "LAK, whole hole": 1.09}, {"member": "cell 6, site 159, O 126 (In2)", "note": "Its form leaves a lasting rearrangement of the film. Its form lies over another that a wider search found at its site.", "r²SCAN, whole hole": 1.05, "r²SCAN, half a hole": 1.53, "LAK, whole hole": 1.07}, {"r²SCAN, whole hole": 0.97, "r²SCAN, half a hole": 1.52}, {"member": "cell 6, site 84, O 72 (InGa)", "r²SCAN, whole hole": 0.82, "r²SCAN, half a hole": 1.16, "LAK, whole hole": 0.85}, {"member": "cell 7, site 156, O 81 (InGaZn)", "r²SCAN, whole hole": 0.8, "r²SCAN, half a hole": 1.09, "LAK, whole hole": 0.79}, {"member": "cell 7, site 162, O 142 (InGaZn)", "r²SCAN, whole hole": 0.94, "r²SCAN, half a hole": 1.31, "LAK, whole hole": 0.97}, {"member": "cell 7, site 88, O 151 (InZn)", "r²SCAN, whole hole": 0.8, "LAK, whole hole": 0.86}, {"member": "cell 8, site 118, O 93 (In2Zn)", "note": "Its form leaves a lasting rearrangement of the film.", "r²SCAN, whole hole": 1.04, "r²SCAN, half a hole": 1.59, "LAK, whole hole": 1.04}, {"member": "cell 8, site 157, O 127 (Ga2)", "r²SCAN, whole hole": 0.92, "r²SCAN, half a hole": 1.38}, {"member": "cell 8, site 164, O 101 (In3)", "note": "Its form leaves a lasting rearrangement of the film.", "r²SCAN, whole hole": 1.34, "r²SCAN, half a hole": 1.77, "LAK, whole hole": 1.39}, {"member": "cell 8, site 84, O 89 (InZn2)", "r²SCAN, whole hole": 0.7, "r²SCAN, half a hole": 1.2, "LAK, whole hole": 0.72}]}]}